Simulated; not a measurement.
{"formula": "Pt5Se4", "space_group": "P2_1/c", "property": "relaxed structure and ground state", "method": {"name": "BLYP", "program": "dft", "in_general": "The crystal is relaxed with density functional theory in a plane-wave PAW code, using BLYP, a GGA functional, with spin. DFT starts from a learned potential's guess (PET-MAD or PET-OMat) where that lies near the starting structure, and from the starting structure too where the guess goes far. A few collinear magnetic orders are tried wherever a moment survives, and the relaxation keeps the starting symmetry unless such an order lowers it. All this is at 0 K, for perfectly ordered crystals, without zero-point energy, spin–orbit coupling, a Hubbard U or long-range dispersion forces."}, "structure": {"cell": {"a": 6.795, "b": 4.797, "c": 11.585, "beta": 101.73}, "sites": [["Pt", "2a", 0, 0, 0], ["Pt", "4e", 0.2241, 0.1609, 0.6711], ["Pt", "4e", 0.3312, 0.6697, 0.002], ["Se", "4e", 0.0873, 0.135, 0.3632], ["Se", "4e", 0.4862, 0.5399, 0.3565]], "relaxed_in": "BLYP", "starting_structure": "a measured one from the Crystallography Open Database", "before_relaxation": {"space_group": "P2_1/c", "cell": {"a": 6.577, "b": 4.61, "c": 11.122, "beta": 101.59}, "sites": [["Pt", "2a", 0, 0, 0], ["Pt", "4e", 0.223, 0.163, 0.674], ["Pt", "4e", 0.331, 0.67, 0.003], ["Se", "4e", 0.089, 0.132, 0.364], ["Se", "4e", 0.491, 0.532, 0.359]]}}, "values": {"volume_Å3_per_atom": 20.54, "density_g_per_cm3": 11.6, "formation_energy_eV_per_atom": -0.312, "band_gap_eV": 0.0, "magnetic_order": "none"}, "measured": ["Measured at an unlisted temperature: a = 6.577 Å, b = 4.610 Å, c = 11.122 Å and β = 101.59° (Matković and Schubert, Journal of the Less Common Metals, 1977; COD 9012387). The relaxed volume is 11.9% larger. In the measured cell, the relaxed fractional coordinates put every atom within 0.06 Å of its measured place."], "notes_on_the_results": {"notes": ["Relaxed Pt₅Se₄: space group P2_1/c, 18 atoms in the primitive cell, 20.54 Å³ per atom, 11.60 g/cm³", "Neighbours: Pt1 has 2 Se at 2.51 Å and 4 Pt (2 at 2.75 and 2 at 2.77 Å). Pt2 has 4 Se (2 at 2.51, 1 at 2.68 and 1 at 2.76 Å) and 2 Pt at 2.73 and 2.77 Å [PtSe₄, with angles of 76 to 164°]. Pt3 has 3 Se (1 at 2.53, 1 at 2.56 and 1 at 2.57 Å) and 3 Pt (1 at 2.73, 1 at 2.75 and 1 at 2.82 Å). Se1 has 4 Pt (2 at 2.51, 1 at 2.53 and 1 at 2.76 Å). Se2 has 4 Pt at 2.51 to 2.68 Å.", "Formation energy: −0.312 eV per atom, from fcc Pt (space group Fm-3m) and trigonal Se (space group P3_121).", "Magnetism: no moments. No lower state came from starting with parallel spins.", "Band gap (BLYP): none, so it is a metal. The density of states at the Fermi level, averaged over about 0.1 eV, is 0.37 per eV per atom."]}, "run_times": {"this_calculation": ["BLYP single point, 2 runs (18 atoms): 13 s (96 k-points, light settings) and 18 s (32 k-points, spin-polarised) on 4 vCPUs (AMD EPYC).", "BLYP single point, 3 runs (18 atoms): from 10 s to 13 s (both of those: 96 k-points, spin-polarised, light settings) on 16 vCPUs (AMD EPYC), summing to 35 s.", "BLYP relaxation (18 atoms, 120 k-points, 7 steps): 47 s on 16 vCPUs (Intel Xeon).", "BLYP single point with band energies (18 atoms, 120 k-points, bands at 190 k-points): 51 s on 16 vCPUs (Intel Xeon).", "Together these used 38 vCPU-minutes."]}}